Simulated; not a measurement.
{"formula": "TiCu2Au2", "space_group": "C2/m", "property": "relaxed structure and formation energy", "method": {"name": "r²SCAN", "program": "our DFT code", "known_error": "On alloys and other crystals with few anions or none in our tests, it missed measured formation enthalpies by 0.05 eV per atom and volumes by 1.5% on average. Its competing phases and elements may have used any of our builds. Put on one zero, their energies agreed within 0.13 meV per atom in nine of ten, but about one magnetic run in fifty ended in another state."}, "notes": ["A learned potential took the relaxation's first steps, and DFT finished it. No distortion of lower symmetry was looked for, except any that an order of spins or orbitals brings, so the crystal may be unstable against one.", "The values with spin–orbit coupling rest on a further run, with no atom moved. All the others leave it out. In our tests on six compounds, our DFT code and VASP differed by 0.01 eV per atom on average in the coupling's effect on the formation energy.", "The hull is built from a list of measured and predicted phases of these elements, in the same method. Most of those were relaxed by a learned potential and then loosely by DFT, which in a few left the potential's cell as it was.", "In our tests the cohesive energies of 22 transition metals missed by 0.4 eV per atom on average, and a compound carries its elements' errors in proportion.", "The states at the Fermi level are averaged over about 0.1 eV.", "The formation energy is relative to ω-Ti (lower in r²SCAN than its usual form), fcc Cu and fcc Au.", "Our list of phases has no other structure of this formula, so none was compared."], "caution": "Some of these results are doubtful; see the notes after them.", "values": {"formation_energy_eV_per_atom": -0.217, "energy_above_hull_meV_per_atom": 76, "cohesive_energy_eV_per_atom": 4.08, "band_gap_eV": 0.0, "states_at_fermi_level_per_eV_per_atom": 0.46, "unenhanced_sommerfeld_coefficient_mJ_per_K2_per_mol_of_atoms": 1.09, "density_g_per_cm3": 12.83, "volume_Å3_per_atom": 14.73, "magnetic_order": "none", "formation_energy_with_spin_orbit_eV_per_atom": -0.243, "band_gap_with_spin_orbit_eV": 0.0, "states_at_fermi_level_with_spin_orbit_per_eV_per_atom": 0.47, "dimensions_of_bonding": 3, "is_polar": false, "nearest_neighbours_Å": {"Cu–Au": 2.66, "Ti–Au": 2.71}, "neighbours": {"Ti": "6 Au (4 at 2.71 and 2 at 2.82 Å) and 6 Cu (2 at 2.73 and 4 at 2.75 Å) [cuboctahedron]", "Cu": "6 Au at 2.66 to 2.83 Å, 3 Cu (2 at 2.70 and 1 at 2.78 Å) and 3 Ti (1 at 2.73 and 2 at 2.75 Å) [cuboctahedron]", "Au": "6 Cu at 2.66 to 2.83 Å, 3 Ti (2 at 2.71 and 1 at 2.82 Å) and 3 Au (2 at 2.79 and 1 at 2.82 Å) [cuboctahedron]"}, "shortest_distances_of_other_pairs_Å": {"Ti–Ti": 3.87}, "lowest_mixture_of_other_formulas": [{"formula": "TiAu2", "space_group": "Cmcm", "share_of_atoms": 0.6, "formation_energy_eV_per_atom": -0.489, "structure_is_from": "our own calculations"}, {"formula": "Cu", "share_of_atoms": 0.4}], "energy_above_that_mixture_meV_per_atom": 76}, "structure": {"cell": {"a": 8.719, "b": 3.868, "c": 6.126, "beta": 134.52}, "sites": [["Ti", "2a", 0, 0, 0], ["Cu", "4i", 0.3934, 0, 0.1941], ["Au", "4i", 0.2083, 0, 0.6172]], "relaxed_in": "r²SCAN", "before_relaxation": {"source": "a calculated one from the Alexandria database", "space_group": "C2/m", "cell": {"a": 8.76, "b": 3.952, "c": 6.168, "beta": 134.55}, "sites": [["Ti", "2a", 0, 0, 0], ["Cu", "4i", 0.3934, 0, 0.1943], ["Au", "4i", 0.2092, 0, 0.6175]]}}, "notes_on_the_results": {"notes": ["No state is clearly lower than this one, of those found from eight collinear starts."]}, "run_times": {"relaxation_and_ground_state": ["The learned potential PET-MAD, first guess at the structure, which DFT may not use (5 atoms): 15 s on 4 vCPUs (AMD EPYC).", "Our DFT code, r²SCAN single point, 10 runs (5 atoms): from 7 s (480 k-points, light settings) to 25 s (1,200 k-points) on 4 vCPUs, summing to 2.5 min.", "Our DFT code, r²SCAN single point, 6 runs (10 atoms, spin-polarised): from 13 s (240 k-points, light settings) to 25 s (600 k-points) on 16 vCPUs (AMD EPYC), summing to 1.8 min.", "Our DFT code, r²SCAN relaxation (5 atoms, 500 k-points, 5 steps): 9 s on 16 vCPUs (AMD EPYC).", "Our DFT code, r²SCAN single point with band energies (5 atoms, 640 k-points, bands at 807 k-points): 14 s on 16 vCPUs (AMD EPYC).", "Our DFT code, r²SCAN single point with density of states (5 atoms, 300 k-points, 2,400-point k-mesh for the density of states): 11 s on 16 vCPUs (AMD EPYC).", "Our DFT code, r²SCAN+SOC single point with density of states (5 atoms, 300 k-points, 2,400-point k-mesh for the density of states): 31 s on 16 vCPUs (AMD EPYC).", "Together these used 57 vCPU-minutes."]}}